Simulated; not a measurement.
{"formula": "PdRhTe", "space_group": "P2_1/m", "property": "relaxed structure and formation energy", "method": {"name": "r²SCAN", "program": "our DFT code", "known_error": "On compounds other than oxides and halides in our tests, it missed measured formation enthalpies by 0.06 eV per atom and volumes by 1.6% on average. Its competing phases and elements may have used any of our builds. Put on one zero, their energies agreed within 0.13 meV per atom in nine of ten, but about one magnetic run in fifty ended in another state."}, "notes": ["A learned potential took the relaxation's first steps, and DFT finished it. No distortion of lower symmetry was looked for, except any that an order of spins or orbitals brings, so the crystal may be unstable against one.", "The values with spin–orbit coupling rest on a further run, with no atom moved. All the others leave it out. In our tests on six compounds, our DFT code and VASP differed by 0.01 eV per atom on average in the coupling's effect on the formation energy.", "The hull is built from a list of measured and predicted phases of these elements, in the same method. Most of those were relaxed by a learned potential and then loosely by DFT, which in a few left the potential's cell as it was.", "In our tests the cohesive energies of 22 transition metals missed by 0.4 eV per atom on average, and a compound carries its elements' errors in proportion.", "The states at the Fermi level are averaged over about 0.1 eV.", "The formation energy is relative to fcc Pd (ferromagnetic in r²SCAN, unlike the real metal; the moments lower that metal by about 10 meV per Pd atom), fcc Rh and trigonal Te.", "Our list of phases has no other structure of this formula, so none was compared."], "structure": {"cell": {"a": 4.277, "b": 4.062, "c": 6.231, "beta": 99.37}, "sites": [["Pd", "2e", 0.1539, 0.25, 0.1636], ["Rh", "2e", 0.7386, 0.25, 0.4985], ["Te", "2e", 0.2901, 0.25, 0.7626]], "relaxed_in": "r²SCAN", "before_relaxation": {"source": "a calculated one from the Alexandria database", "space_group": "P2_1/m", "cell": {"a": 4.275, "b": 4.059, "c": 6.352, "beta": 100.41}, "sites": [["Pd", "2e", 0.1566, 0.25, 0.1643], ["Rh", "2e", 0.741, 0.25, 0.4955], ["Te", "2e", 0.2981, 0.25, 0.7672]]}}, "values": {"formation_energy_eV_per_atom": -0.276, "energy_above_hull_meV_per_atom": 43, "cohesive_energy_eV_per_atom": 4.21, "band_gap_eV": 0.0, "states_at_fermi_level_per_eV_per_atom": 0.61, "unenhanced_sommerfeld_coefficient_mJ_per_K2_per_mol_of_atoms": 1.45, "density_g_per_cm3": 10.48, "volume_Å3_per_atom": 17.8, "magnetic_order": "none", "formation_energy_with_spin_orbit_eV_per_atom": -0.263, "band_gap_with_spin_orbit_eV": 0.0, "states_at_fermi_level_with_spin_orbit_per_eV_per_atom": 0.59, "dimensions_of_bonding": 3, "is_polar": false, "nearest_neighbours_Å": {"Rh–Te": 2.59, "Pd–Te": 2.66}, "neighbours": {"Pd": "5 Te (1 at 2.66, 2 at 2.87 and 2 at 3.10 Å), 4 Rh (2 at 2.91, 1 at 2.95 and 1 at 2.99 Å) and 2 Pd at 3.02 Å [1 more Te at 3.68 Å]", "Rh": "4 Te (2 at 2.59, 1 at 2.65 and 1 at 2.72 Å), 4 Rh (2 at 2.88 and 2 at 3.02 Å) and 4 Pd (2 at 2.91, 1 at 2.95 and 1 at 2.99 Å) [RhTe₄ tetrahedron, angles 103 to 114°]", "Te": "4 Rh (2 at 2.59, 1 at 2.65 and 1 at 2.72 Å) and 5 Pd (1 at 2.66, 2 at 2.87 and 2 at 3.10 Å)"}, "lowest_mixture_of_other_formulas": [{"formula": "Pd2RhTe2", "space_group": "Ibam", "share_of_atoms": 0.833, "formation_energy_eV_per_atom": -0.382, "structure_is_by_analogy": true}, {"formula": "Rh", "share_of_atoms": 0.167}], "energy_above_that_mixture_meV_per_atom": 43}, "notes_on_the_results": {"notes": ["Through its 5 Te, Pd shares edges with 8 Pd and 4 Rh, and corners with 4 Pd (Pd–Te–Pd 162°) and 12 Rh. Through its 4 Te, Rh shares edges with 4 Pd and 4 Rh, and corners with 12 Pd and 4 Rh (Rh–Te–Rh 103 to 106°).", "No lower state came from starting with parallel or opposed spins."]}, "run_times": {"relaxation_and_ground_state": ["The learned potential PET-MAD, first guess at the structure, which DFT may not use (6 atoms): 12 s on 4 vCPUs (Intel Xeon).", "Our DFT code, r²SCAN single point, 10 runs (6 atoms): from 8 s (288 k-points, light settings) to 27 s (288 k-points, spin-polarised, light settings) on 4 vCPUs, summing to 2.7 min.", "Our DFT code, r²SCAN single point, 4 runs (12 atoms, spin-polarised, light settings): from 10 s (144 k-points) to 22 s (160 k-points) on 16 vCPUs (AMD EPYC), summing to 62 s.", "Our DFT code, r²SCAN relaxation (6 atoms, 350 k-points, 8 steps): 11 s on 16 vCPUs (AMD EPYC).", "Our DFT code, r²SCAN single point with band energies (6 atoms, 420 k-points, bands at 567 k-points): 8 s on 16 vCPUs (AMD EPYC).", "Our DFT code, r²SCAN single point with density of states (6 atoms, 200 k-points, 1,600-point k-mesh for the density of states): 10 s on 16 vCPUs (AMD EPYC).", "Our DFT code, r²SCAN+SOC single point with density of states (6 atoms, 200 k-points, 1,600-point k-mesh for the density of states): 33 s on 16 vCPUs (AMD EPYC).", "Together these used 45 vCPU-minutes."]}}